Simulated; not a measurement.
{"formula": "Ni(NH2SO3)2·4H2O", "space_group": "P-1", "property": "refractive index and optical absorption", "method": {"name": "r²SCAN+U+rVV10 by independent particles, moved to HSE06's gap, without excitons, local fields, phonons or spin–orbit coupling", "program": "dft", "known_error": "We have no test on magnets, and in our tests on 54 other crystals with direct gaps over 1.2 eV, it missed the refractive index measured below the gap by 3% on average."}, "notes": ["In a magnet one shift for all transitions is crude, and those within an ion's own shell, which colour many such crystals, are missing.", "The onsets share the error of HSE06's gap. In our tests on 44 magnetic insulators of 3d metals, HSE06 missed the measured gap, mostly an edge of absorption, by 0.7 eV on average, and was usually too wide.", "Coordinates of k are in the reciprocal axes of the conventional cell.", "The remaining notes are on the crystal's structure and ground state.", "In our tests on oxides of divalent Mn or Ni, the gap in r²SCAN with a U was mostly too narrow, by up to 1.8 eV.", "r²SCAN+U+rVV10 can choose the wrong magnetic order, or give one to a crystal that really has none."], "caution": "The crystal's structure or ground state is in some doubt; see the notes after the results.", "structure": {"cell": {"a": 6.462, "b": 6.575, "c": 6.648, "alpha": 88.75, "beta": 66.87, "gamma": 67.61}, "sites": [["N", "2i", 0.3038, 0.702, 0.8062], ["H", "2i", 0.1634, 0.8279, 0.3002], ["H", "2i", 0.1956, 0.0512, 0.2907], ["H", "2i", 0.2775, 0.6725, 0.6686], ["H", "2i", 0.247, 0.1835, 0.6938], ["H", "2i", 0.2736, 0.5857, 0.9061], ["H", "2i", 0.2576, 0.2362, 0.9196], ["Ni", "1a", 0, 0, 0], ["S", "2i", 0.396, 0.3508, 0.2752], ["O", "2i", 0.1088, 0.9746, 0.2551], ["O", "2i", 0.1543, 0.2154, 0.8545], ["O", "2i", 0.2557, 0.5709, 0.4096], ["O", "2i", 0.369, 0.3419, 0.069], ["O", "2i", 0.3586, 0.1725, 0.399]], "relaxed_in": "r²SCAN+U+rVV10 (U = 2.4 eV on Ni)", "starting_structure": "a calculated one from the Open Quantum Materials Database"}, "values": {"refractive_index_at_long_wavelengths": 1.57, "electronic_permittivity": 2.47, "refractive_index_at_589_nm": 1.58, "refractive_index_at_589_nm_by_polarisation": {"at 28° from a": 1.56, "at 23° from b": 1.59, "at 19° from c": 1.6}, "birefringence_at_long_wavelengths": 0.045, "birefringence_at_589_nm": 0.045, "abbe_number": 74, "onset_of_direct_absorption_at_1_per_μm_eV": 6.58, "onset_above_band_gap_eV": 0.69, "onset_of_direct_absorption_at_10_per_μm_eV": 6.92, "direct_absorption_at_589_nm_per_μm": 0, "efficiency_of_an_ideal_solar_cell_0.5_μm_thick_by_direct_absorption_percent": 0.0}, "ground_state": {"method": "r²SCAN+U+rVV10", "program": "dft", "energy_above_hull_meV_per_atom": 60, "magnetic_order": "ferromagnetic", "kind_of_order_is_decided_in_this_method": false}, "notes_on_the_results": {"notes": ["Every transition is moved up by 1.20 eV, which makes the least direct gap 6.47 eV, as in HSE06. The band gap in HSE06 is 5.90 eV, and without a phonon or the flip of a spin nothing is absorbed between the two.", "The transition across r²SCAN+U+rVV10's least direct gap, at a point near k = (0.29, −0.38, 0.53), is forbidden or nearly so: its Kane energy 2|p|²/m is under 0.01 eV. The first transition at that point whose mean Kane energy is 1 eV or more lies 0.60 eV higher.", "Some polarisation reaches 1 per μm at 6.53 eV, and at 6.73 eV all of them do, a spread of 0.20 eV. The first polarisation lies at 51° from a and the last at 35° from b, 89° apart.", "Up to 13 eV, the mean ε₂, smoothed by 0.1 eV, has peaks of 0.73 at 7.0 eV and 2.9 at 11.4 eV.", "The remaining notes are on the crystal's structure and ground state.", "The magnetic order is undecided, since the lowest states are too close to rank with confidence.", "The gap depends on the order: in r²SCAN+U+rVV10 and on the same k-points, another state, with opposed spins and no net moment, has a gap that is 0.05 eV wider."]}, "run_times": {"this_property": ["HSE06 single point with band energies (27 atoms, 3×3×3 k-mesh, bands at 8 k-points, spin-polarised): 31 s on 16 vCPUs (Intel Xeon).", "r²SCAN+U+rVV10 single point with independent-particle optics (27 atoms, 180 k-points, 124 bands, k·p interpolation between the k-points, spin-polarised): 74 s on 16 vCPUs (Intel Xeon).", "r²SCAN+U+rVV10 single point with independent-particle optics (27 atoms, 180 k-points, 1 k-point for the optics, 48 empty bands, spin-polarised): 46 s on 16 vCPUs (AMD EPYC).", "Together these used 40 vCPU-minutes."]}}